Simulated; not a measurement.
{"formula": "Mn3Ir", "space_group": "P4/mmm", "property": "magnetocrystalline anisotropy and orbital moments", "method": {"name": "r²SCAN with spin–orbit coupling, in the projected form, by second variation, summed by tetrahedra", "program": "dft", "known_error": "On 20 ferromagnetic metals in our tests, given their measured structures and orders, it had the measured easy direction for 16 and the anisotropy constant within a factor of two for 10, but another order can reverse its sign. r²SCAN has no unique form for spins that can tilt. On 60 random magnets with small cells, in the DFT code but with smearing, older PAW data and coarser k-meshes, the spin–orbit part in its multicollinear form, which we trust less, differed from the projected form's by a median of 21%, and had the other sign for 6. In the projected form, second variation came within 10% of self-consistent runs for 56 of the 58 of those that had both."}, "notes": ["These values belong to the calculated collinear order, which may well not be the real one, and another order would have others.", "With so heavy an element, second variation can be a third off a self-consistent result.", "The anisotropy is for 0 K, and includes the dipolar energy. We haven't tested the orbital moments against measurements.", "The remaining notes are on the crystal's structure and ground state.", "r²SCAN can give a metal moments that are too large, or that the real one lacks, and can choose the wrong order.", "r²SCAN's large moments on Mn made several metals' volumes over 5% too large in our tests."], "caution": "The crystal's structure or ground state is in some doubt; see the notes after the results.", "structure": {"cell": {"a": 3.131, "c": 5.803}, "sites": [["Mn", "1a", 0, 0, 0], ["Mn", "2h", 0.5, 0.5, 0.2483], ["Ir", "1b", 0, 0, 0.5]], "relaxed_in": "r²SCAN", "starting_structure": "a calculated one from the Alexandria database"}, "values": {"anisotropy_constant_MJ_per_m3": -3.87, "anisotropy_energy_meV_per_magnetic_atom": -0.46, "easy_plane_at_right_angles_to": "c", "direction_is_clear_of_the_k_point_error": true, "field_that_turns_it_out_of_the_plane_T": 11, "spin_magnetisation_T": 0.92, "orbital_moments_μB": {"spins along c": {"Mn1": -0.017, "Mn2": 0.029, "Ir": 0.039}, "spins along a": {"Mn1": 0.024, "Mn2": 0.025, "Ir": 0.047}}}, "ground_state": {"method": "r²SCAN", "program": "dft", "energy_above_hull_meV_per_atom": 94, "magnetic_order": "ferrimagnetic", "kind_of_order_is_decided_in_this_method": false}, "notes_on_the_results": {"notes": ["In the calculated order, spins are opposed in all of the Mn1–Mn2 pairs at 2.64 Å and in none of the Mn2–Mn2 pairs at 2.88 Å. An element's sites are numbered as they come in the structure. The real crystal's pattern can be another.", "Spin–orbit coupling is added to the collinear state by second variation. In r²SCAN the spin moments within atomic spheres are Mn1 −3.70, Mn2 3.79, Ir 0.56 μB. The magnetic atoms are taken to be those of Mn1 and Mn2.", "The spins lie in the plane at right angles to c. Along c they cost 0.46 meV per magnetic atom more, so K = −3.87 MJ/m³, to within about 0.19 from the k-points and how they are summed.", "In meV per magnetic atom, the energy along a less that along c is made of −0.50 from spin–orbit coupling in second variation with smearing, +0.05 from removing the smearing and −0.01 from the dipolar fields between the atoms (without a sample's shape). Half the change in each element's spin–orbit energy is Mn +0.11, Ir −0.61. That splits what two elements cause together equally between them, and would add up to the first part if second order were exact.", "Orbital moments are means over a site's atoms, projected on orthogonalised (Löwdin) atomic orbitals, in second variation, and positive where parallel to the atom's spin.", "As a magnet it has no easy axis, and so no magnetic hardness.", "The dipolar part is summed over the spin density of the run without spin–orbit coupling. It leaves out each atom's field on itself, taking an atom to be all the points that lie nearest to it. With touching spheres as the atoms, it would be +0.00 meV per magnetic atom, in place of −0.01.", "In its projected form, r²SCAN sees the spin density only along the direction that is being tested, so a tilt of the spins away from that direction has no exchange field.", "The finest k-mesh has 6,912 points. The directions' energies are summed on it by tetrahedra, which have no smearing but converge more slowly with the k-mesh. The density, the spin and orbital moments and the elements' shares have a Gaussian smearing of 0.1 eV. The PAW data and the cutoff, of 627 eV, are the defaults of the DFT code.", "The remaining notes are on the crystal's structure and ground state.", "The crystal's relaxation moved far from the starting structure.", "The crystal's relaxation began in space group Pmmm with 4 atoms in the primitive cell, and ended within 0.03 Å of the higher symmetry of space group P4/mmm.", "The crystal lies 94 meV per atom above another structure of this formula, one built by analogy with a form of Re₃Ir, in space group Pm-3m.", "The magnetic order is undecided, since the lowest states are too close to rank with confidence."]}, "run_times": {"this_property": ["r²SCAN single point (4 atoms, 864 k-points, spin-polarised): 12 s on 4 vCPUs (Intel Xeon).", "NumPy and SciPy, dipolar sum over the spin density: 2 s on 4 vCPUs (Intel Xeon).", "r²SCAN single point with force-theorem magnetic anisotropy, continued from the converged state (4 atoms, 864 k-points, 6,912-point k-mesh for the non-self-consistent bands, spin-polarised): 1.8 min on 4 vCPUs (Intel Xeon).", "Together these used 8.2 vCPU-minutes."]}}